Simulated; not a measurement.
{"formula": "BaZrO3", "space_group": "I4/mcm", "property": "point defect", "of": {"defect": "F on O's site", "site": ["O", "4a", 0, 0, 0.25]}, "method": {"name": "r²SCAN supercell at one k-point, searched from several starting structures in PBEsol, corrected for its size, and set against HSE06's band edges", "program": "VASP 6.6.1, with our DFT code for the band edges and the permittivity, and pydefect 0.10.1 for the correction", "known_error": "Twenty donors' levels were 0.15 eV from measured ones on average, but the seven deeper than 0.1 eV were 0.4 off and the worst 1.4; formation energies were 0.5 eV off for Schottky and Frenkel pairs, nearly all in halides, and a like calculation of neutral oxygen vacancies was 0.8 eV off."}, "notes": ["Charges from +1 to −1 were calculated, in a supercell of 60 atoms whose images lie 10.3 Å apart. There, at one mean-value k-point, away from Γ, VASP relaxed seven defect structures with PBEsol, and then, with r²SCAN, the best at each charge that the defect held. A relaxation stops, often at its first step in the second functional, once it is predicted to gain under 4 meV more in the first or 8 meV in the second, and that gain is counted. One that runs out of steps may have up to 50 meV left. The size correction (after Kumagai and Oba) uses a static permittivity of 53. Of two sites it is on the one that is lowest at a charge of +1, by 0.02 eV in PBEsol. Its other charges were started only there, and on another site its levels may differ.", "The remaining notes are on the crystal's structure and ground state.", "The gap in r²SCAN is typically 20 to 30% too narrow, by our tests."], "caution": "Some of these results are doubtful; see the notes after them.", "values": {"host_band_gap_eV": 4.7, "stable_charges": [1, 0], "further_charges_may_be_stable": true, "transition_levels": [{"charges": "+1/0", "above_valence_band_eV": 4.7, "below_conduction_band_eV": 0.0, "kind": "shallow donor"}], "formation_energy_with_fermi_level_at_valence_band_top_eV": {"+1": -3.72, "0": 0.97}, "formation_energy_with_fermi_level_in_mid_gap_eV": -1.37, "growth_for_these_energies": {"favours_the_defect": "most", "chemical_potentials_from_elements_at_0_K_eV": {"F": -5.61, "O": -5.42}, "in_equilibrium_with": ["solid BaF₂ from the Materials Project", "solid ZrO (structure by analogy)"]}}, "structure": {"cell": {"a": 5.946, "c": 8.412}, "sites": [["Ba", "4b", 0, 0.5, 0.25], ["Zr", "4c", 0, 0, 0], ["O", "4a", 0, 0, 0.25], ["O", "8h", 0.2429, 0.7429, 0]], "relaxed_in": "r²SCAN", "starting_structure": "a calculated one from the Materials Project"}, "ground_state": {"method": "r²SCAN", "program": "our DFT code", "energy_above_hull_meV_per_atom": 0, "magnetic_order": "none"}, "notes_on_the_results": {"notes": ["Aligned by the mean electrostatic potential, HSE06's valence-band top lies 0.72 eV below r²SCAN's, and its conduction-band bottom 0.28 eV above r²SCAN's, whose gap is 3.69 eV with the supercell's settings. Unless it is said below, a deep level stays put while those edges move, so its depth changes by that edge's shift.", "The level (+1/0) is shallow: no deeper state of its electron was found by a search that began in PBEsol, and a hydrogen-like model with a calculated band mass of 0.65 free-electron masses binds it by under 0.01 eV.", "At a charge of +1, it has 2 Zr at 2.24 Å and 4 Ba at 3.01 Å, where O had 2 Zr at 2.10 Å and 4 Ba at 2.97 Å.", "At a charge of −1 the extra electrons spread widely from each of the search's usual starting structures that settled in PBEsol, whose conduction band lies too low. So two distorted starting structures were relaxed again at a k-point where that band lies 0.16 eV higher. None gave a settled structure with those electrons localised in the gap. A DX centre isn't ruled out.", "F₂ and O₂ are taken as no richer than at 1000 K and 1 bar, and all else is at 0 K. With the Fermi level less than 3.72 eV above the valence-band top its energy is below zero, so it would form until it had pushed the Fermi level back.", "Only the nearest neighbours are listed, so longer bonds may be left out. HSE06 often makes so wide a gap too narrow, by a few tenths of an eV or, in the widest, by over 2 eV, so levels may lie further from one edge or both than is given, and one just inside the true gap may be missed. The edges' error also passes into the formation energies of charged states, and of those with a shallow or localised carrier."]}, "run_times": {"this_property": ["Our DFT code, r²SCAN single point, 2 runs (10 atoms): 7 s (75 k-points) and 11 s (245 k-points) on 4 vCPUs (AMD EPYC).", "Our DFT code, HSE06 single point (10 atoms, 75 k-points): 12 s on 16 vCPUs (AMD EPYC).", "Our DFT code, r²SCAN single point with band energies (10 atoms, 5×5×5 k-mesh, bands at 4 k-points): 5 s on 4 vCPUs (AMD EPYC).", "Our DFT code, r²SCAN DFPT Γ-point phonons, permittivity and Born charges with their ground state (10 atoms, 75 k-points, further k-points of its own for the field's response): 11 s on 16 vCPUs (AMD EPYC).", "pydefect, finite-size charge corrections, 7 runs: 2 to 3 s each on 4 vCPUs (AMD EPYC), summing to 19 s.", "Its runs, timed or not, include those on the perfect crystal, and any on an element, but not those behind its hull of competing phases."]}}